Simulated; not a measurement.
{"series": "Competing phases: rutile TiO₂ with 1 In for Ti and 1 M for Ti in 8 formula units, in the lowest arrangement found, stress-free", "what_changes": "M", "about": "These values are gathered from the members' own records, and the series may have further members that aren't given here. A pair of members is compared in the methods that have both. The methods disagree on it if two put it in opposite orders, each by more than any stated margin, and it's otherwise too close to tell if one is within that margin. Signs are counted likewise. A percentage is null where the mean size is within the margin. Agreement between methods doesn't show that they're right.", "quantities": [{"quantity": "the anatase phase's energy over the rutile one's, in meV per formula unit", "methods_and_checks": ["DFT in VASP at 0 K, in small ordered cells, from structures that the learned potential PET-MAD proposed. Each functional has its own relaxations, but for HSE06, which is on the r²SCAN+rVV10 structures. Of the checks against measurements that bear on such cells, r²SCAN+rVV10 passed none and missed 1, as the members' records say. A doped cell is one arrangement in one shape of cell, either of which can decide the sign of a change. Every method here puts undoped anatase, brookite and α-PbO₂-type TiO₂ below rutile, though all three are measured to lie above it."], "members": [{"member": "P", "r²SCAN+rVV10": -29.0, "PBEsol": -74.3, "LDA": -44.5, "HSE06": -112.2}, {"member": "Sb", "r²SCAN+rVV10": 74.3, "PBEsol": 9.4, "LDA": 42.1, "HSE06": -15.9}, {"member": "Ta", "note": "As the cell repeats, its added In and Ta atoms form endless rows of sites under 4.7 Å apart.", "r²SCAN+rVV10": 24.4, "PBEsol": -37.1, "LDA": -9.7, "HSE06": -66.6}, {"member": "V", "r²SCAN+rVV10": 34.7, "PBEsol": -26.2, "LDA": 6.2, "HSE06": -62.2}], "agreement": {"margin": 1.5, "all methods": {"on_each_member's_sign": {"agree": 1, "disagree": 3}, "on_each_pair's_order": {"agree": 6, "disagree": 0}}, "PBEsol against r²SCAN+rVV10": {"on_each_member's_sign": {"agree": 2, "disagree": 2}, "on_each_pair's_order": {"agree": 6, "disagree": 0}, "mean_difference": -58.1, "mean_absolute_difference_as_percent_of_the_mean_size": 143.2, "mean_absolute_difference_in_changes_between_members_as_percent_of_their_mean_size": 18.6}, "LDA against r²SCAN+rVV10": {"on_each_member's_sign": {"agree": 3, "disagree": 1}, "on_each_pair's_order": {"agree": 6, "disagree": 0}, "mean_difference": -27.6, "mean_absolute_difference_as_percent_of_the_mean_size": 67.9, "mean_absolute_difference_in_changes_between_members_as_percent_of_their_mean_size": 18.6}, "HSE06 against r²SCAN+rVV10": {"on_each_member's_sign": {"agree": 1, "disagree": 3}, "on_each_pair's_order": {"agree": 6, "disagree": 0}, "mean_difference": -90.3, "mean_absolute_difference_as_percent_of_the_mean_size": 222.5, "mean_absolute_difference_in_changes_between_members_as_percent_of_their_mean_size": 13.1}}}, {"quantity": "the α-PbO₂-type phase's energy over the rutile one's, in meV per formula unit", "methods_and_checks": ["DFT in VASP at 0 K, in small ordered cells, from structures that the learned potential PET-MAD proposed. Each functional has its own relaxations, but for HSE06, which is on the r²SCAN+rVV10 structures. Of the checks against measurements that bear on such cells, r²SCAN+rVV10 passed none and missed 1, as the members' records say. A doped cell is one arrangement in one shape of cell, either of which can decide the sign of a change. Every method here puts undoped anatase, brookite and α-PbO₂-type TiO₂ below rutile, though all three are measured to lie above it."], "members": [{"member": "P", "r²SCAN+rVV10": -81.7, "PBEsol": -48.1, "LDA": -43.9, "HSE06": -64.0}, {"member": "Sb", "r²SCAN+rVV10": -35.9, "PBEsol": -28.5, "LDA": -37.3, "HSE06": -15.3}, {"member": "Ta", "note": "As the cell repeats, its added In and Ta atoms form endless rows of sites under 4.7 Å apart.", "r²SCAN+rVV10": -48.3, "PBEsol": -40.9, "LDA": -50.7, "HSE06": -28.5}, {"member": "V", "r²SCAN+rVV10": -55.9, "PBEsol": -44.3, "LDA": -56.9, "HSE06": -31.8}], "agreement": {"margin": 1.5, "all methods": {"on_each_member's_sign": {"agree": 4, "disagree": 0}, "on_each_pair's_order": {"agree": 4, "disagree": 2}}, "PBEsol against r²SCAN+rVV10": {"on_each_member's_sign": {"agree": 4, "disagree": 0}, "on_each_pair's_order": {"agree": 6, "disagree": 0}, "mean_difference": 15.0, "mean_absolute_difference_as_percent_of_the_mean_size": 27.1, "mean_absolute_difference_in_changes_between_members_as_percent_of_their_mean_size": 57.1}, "LDA against r²SCAN+rVV10": {"on_each_member's_sign": {"agree": 4, "disagree": 0}, "on_each_pair's_order": {"agree": 4, "disagree": 2}, "mean_difference": 8.25, "mean_absolute_difference_as_percent_of_the_mean_size": 19.2, "mean_absolute_difference_in_changes_between_members_as_percent_of_their_mean_size": 83.4}, "HSE06 against r²SCAN+rVV10": {"on_each_member's_sign": {"agree": 4, "disagree": 0}, "on_each_pair's_order": {"agree": 6, "disagree": 0}, "mean_difference": 20.5, "mean_absolute_difference_as_percent_of_the_mean_size": 37.1, "mean_absolute_difference_in_changes_between_members_as_percent_of_their_mean_size": 13.8}}}]}